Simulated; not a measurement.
{"material": "amorphous Sb₁₈As₈Te₄₇Se₂₇", "nominal_atomic_percent": {"As": 8.0, "Sb": 18.0, "Se": 27.0, "Te": 47.0}, "how_its_cells_were_made": "A learned potential (a NEP) cooled 6 melts of about 100 atoms (starting temperature 1200 K) at 0.7 K/ps, under 0.3 GPa, and another, PET-MAD, annealed them. VASP, in r²SCAN+rVV10 without spin, then relaxed each glass's atoms and volume at 0 K. The melts were cooled under a load, which was chosen to bring six trial glasses near their measured densities. So fast a quench leaves more disorder than a real glass has, and the composition may really crystallise or unmix.", "cell": "Number 3 of 6. One cell's values scatter about the glass's.", "atoms_in_the_cell": {"As": 8, "Sb": 18, "Se": 27, "Te": 47}, "structure": {"method": "A learned potential's quench, last relaxed in r²SCAN+rVV10 by our DFT code.", "cubic_cell_side_angstrom": 14.884, "positions_angstrom": {"As": [[7.7, 5.72, 1.78], [14.16, 5.67, 9.49], [2.53, 12.03, 2.74], [7.87, 8.97, 0.23], [10.81, 0.81, 7.86], [0.62, 6.01, 1.06], [14.71, 7.07, 3.14], [10.34, 14.38, 1.46]], "Sb": [[0.13, 8.27, 12.1], [7.87, 1.98, 6.27], [7.12, 1.75, 1.1], [12.76, 12.33, 8.33], [6.51, 7.5, 12.07], [2.52, 3.66, 6.87], [14.5, 10.67, 0.37], [7.24, 12.7, 14.86], [13.7, 14.73, 3.45], [0.83, 14.79, 8.3], [10.91, 12.55, 4.94], [14.44, 12.18, 11.7], [7.19, 12.55, 4.07], [14.53, 10.34, 4.2], [11.13, 10.19, 12.95], [10.14, 4.29, 9.63], [3.14, 6.8, 9.31], [11.1, 4.34, 5.68]], "Se": [[14.31, 14.73, 0.92], [8.77, 7.82, 2.19], [12.67, 12.18, 13.88], [9.13, 10.8, 4.39], [11.8, 1.33, 2.12], [13.09, 10.13, 10.84], [1.51, 10.46, 12.48], [0.41, 7.89, 9.51], [9.2, 0.53, 14.51], [8.86, 7.71, 13.23], [8.69, 1.68, 8.79], [8.55, 14.62, 3.19], [12.47, 10.7, 5.95], [0.25, 2.45, 6.89], [5.16, 14.84, 0.65], [4.08, 1.83, 7.9], [1.77, 9.79, 2.27], [2.25, 4.27, 9.36], [12.98, 11.38, 2.37], [10.35, 1.44, 5.52], [5.55, 7.15, 14.6], [10.7, 2.62, 11.58], [13.43, 14.41, 6.86], [12.1, 3.6, 8.06], [0.48, 12.18, 8.92], [5.69, 5.94, 8.76], [0.93, 12.7, 4.46]], "Te": [[5.9, 13.44, 10.15], [14.12, 3.77, 0.81], [13.68, 7.19, 6.56], [11.86, 6.56, 10.5], [11.09, 5.22, 0.38], [1.88, 4.33, 12.85], [12.15, 7.58, 2.64], [0.83, 0.63, 12.44], [4.59, 14.71, 3.2], [3.89, 11.0, 5.47], [1.76, 9.67, 6.83], [9.52, 3.91, 2.46], [4.42, 7.6, 2.87], [2.9, 14.21, 10.95], [1.67, 2.37, 1.33], [2.86, 6.82, 12.34], [9.64, 10.97, 0.52], [5.98, 11.1, 1.94], [6.29, 10.02, 8.36], [6.34, 4.8, 11.04], [14.09, 4.94, 12.06], [6.03, 10.92, 12.85], [11.01, 7.26, 5.89], [9.58, 4.36, 13.1], [14.44, 5.1, 4.86], [3.79, 14.58, 6.52], [6.34, 13.78, 7.35], [2.72, 4.84, 2.3], [4.29, 9.38, 14.34], [10.05, 9.84, 9.21], [7.97, 7.95, 9.21], [9.54, 11.8, 11.1], [12.83, 8.03, 14.81], [2.5, 7.13, 6.41], [0.81, 1.89, 4.09], [12.0, 14.1, 10.68], [14.0, 1.21, 10.32], [1.46, 13.21, 0.41], [5.53, 8.87, 5.26], [4.15, 1.62, 12.42], [6.16, 5.68, 3.93], [4.01, 9.8, 9.8], [6.68, 0.7, 11.73], [5.19, 2.58, 3.56], [9.75, 13.2, 7.47], [8.41, 4.78, 6.43], [5.93, 3.44, 13.94]]}}, "density": {"method": "The volume that VASP's r²SCAN+rVV10 gave after the learned potential's quench.", "known_error": "It was about 4% under the measured density in 32 chalcogenide glasses and films.", "g_per_cm3": 5.5}, "thermal_conductivity": {"method": "Calculated by the harmonic theory of Allen and Feldman, in r²SCAN+rVV10 without spin, by our plane-wave PAW DFT code. That relaxed the cell's atoms again at its volume, to 0.003 eV/Å, and found its force constants by perturbation theory, at 300 eV and Γ. They were interpolated to 4×4×4 wavevectors. The long-ranged forces of the Born charges are left out in this cell, where the filled and empty levels at that k-point, which may be a defect's, lie within 0.5 eV, and the levels there are smeared by 0.05 eV. A mode's diffusivity sums its couplings to the others by the heat flux, and we gave that sum's delta function a Gaussian's standard deviation of 0.29 meV, which is four spacings of the lower half of the modes. The modes have Bose–Einstein statistics, and the structure is frozen at every temperature. Anharmonicity, the long free paths of sound waves, any electrons' heat and a film's interfaces are left out.", "known_error": "It usually reads low, and it failed its check on changes. For about 35 chalcogenide glasses and films at room temperature, it gave a median of about 0.75 of the measured value, and 0.6 to 1.15 for eight in ten. Most bulk selenides read about 0.7, as did Ge₂Sb₂Te₅, the best-measured film, while one laboratory's films and two Te-rich glasses mostly read high. It followed the changes among bulk Ge–Ga–Se glasses, but among like tellurides it did worse than assuming none. Other temperatures are unchecked, and many such glasses soften or crystallise below 600 K.", "at_300_k_w_per_m_k": 0.141, "along_x_y_and_z_at_300_k_w_per_m_k": [0.139, 0.141, 0.142], "by_temperature_w_per_m_k": {"100 K": 0.131, "150 K": 0.137, "200 K": 0.139, "250 K": 0.14, "300 K": 0.141, "400 K": 0.141, "500 K": 0.142, "600 K": 0.142}}, "run_times": ["r²SCAN+rVV10 relaxation, perturbation theory and Allen–Feldman sums in our DFT code (100 atoms): 2,966 s on 16 vCPUs (AMD EPYC)."]}